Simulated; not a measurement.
{"formula": "Cs2KTlCl6", "space_group": "Fm-3m", "property": "effective masses", "method": {"name": "r²SCAN+rVV10 without spin–orbit coupling or phonons, as the bare bands' conductivity masses, averaged over each edge's carriers at 300 K", "program": "The DFT code and BoltzTraP2 26.3.1", "known_error": "We have no test on bands as narrow as its holes', whose masses depend strongly on the functional, and whose real carriers often hop as small polarons, while in our tests the electrons' masses of 12 semiconductors were 8% off HSE06's."}, "notes": ["The distance to the next band is the least at one k-point, among the states within 0.1 eV of the edge.", "Spin–orbit coupling splits a degenerate valence top, and in our tests on nine cubic crystals made the holes' density-of-states mass 1.8 times lighter.", "The remaining notes are on the crystal's structure and ground state.", "The gap of a halide in r²SCAN+rVV10 is typically 25 to 35% too narrow, by our tests."], "caution": "Some of these results are doubtful; see the notes after them.", "structure": {"cell": {"a": 10.98}, "sites": [["Cs", "8c", 0.25, 0.25, 0.25], ["K", "4a", 0, 0, 0], ["Tl", "4b", 0.5, 0.5, 0.5], ["Cl", "24e", 0.2652, 0, 0]], "relaxed_in": "r²SCAN+rVV10", "starting_structure": "a calculated one from the Materials Project"}, "values": {"electron_mass_mₑ": 0.64, "electron_density_of_states_mass_mₑ": 0.61, "effective_density_of_conduction_states_at_300_K_per_cm3": 1.2e+19, "conduction_bottom_at": "Γ", "distance_to_the_next_conduction_band_eV": 3.33, "hole_mass_mₑ": 3.5, "hole_density_of_states_mass_mₑ": 13, "effective_density_of_valence_states_at_300_K_per_cm3": 1.2e+21, "valence_top_at": "Γ", "distance_to_the_next_valence_band_eV": 0.0}, "ground_state": {"method": "r²SCAN+rVV10", "program": "dft", "energy_above_hull_meV_per_atom": 13, "magnetic_order": "none"}, "notes_on_the_results": {"notes": ["Three bands meet at the valence top, to within 5 meV.", "HSE06 puts the valence top at L, so the holes' masses may differ from these."]}, "run_times": {"this_property": ["r²SCAN+rVV10 single point with band energies, 2 runs (10 atoms, 3×3×3 k-mesh): 8 s (bands at 3 k-points) and 12 s (bands at 16 k-points) on 4 vCPUs (Intel Xeon).", "r²SCAN+rVV10 single point with band energies, 4 runs (10 atoms, 3×3×3 k-mesh): from 5 s (bands at 84 k-points) to 16 s (bands at 320 k-points) on 16 vCPUs, summing to 47 s.", "BoltzTraP2, band interpolation and Boltzmann transport (10 atoms, 10 bands, 261 irreducible k-points): 13 s on 4 vCPUs (AMD EPYC).", "Together these used 15 vCPU-minutes."]}}